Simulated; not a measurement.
{"formula": "Fe2GeO5", "space_group": "Cmcm", "property": "altermagnetism and spin splitting", "method": {"name": "r²SCAN+U (U = 2.5 eV on Fe)", "program": "dft", "known_error": "Its classing of a given order agreed with a second analysis for all 137 antiferromagnets in our tests, so it is as sure as the calculated order and structure."}, "notes": ["The remaining notes are on the crystal's structure and ground state.", "In our tests on oxides, the gap in r²SCAN with a U missed measured ones by 0.5 eV on average, and was about as often too wide as too narrow.", "r²SCAN+U can choose the wrong magnetic order, or give one to a crystal that really has none."], "structure": {"cell": {"a": 3.73, "b": 9.836, "c": 9.661}, "sites": [["Fe", "8f", 0, 0.1373, 0.0688], ["Ge", "4c", 0, 0.8181, 0.25], ["O", "4c", 0, 0.265, 0.25], ["O", "8f", 0, 0.052, 0.6163], ["O", "8f", 0, 0.3065, 0.5921]], "relaxed_in": "r²SCAN+U (U = 2.5 eV on Fe)", "starting_structure": "a calculated one from the Open Quantum Materials Database"}, "values": {"is_altermagnet": false, "largest_spin_moment_within_a_sphere_μB": 3.89, "best_other_order_less_best_altermagnet_meV_per_magnetic_atom": -90}, "ground_state": {"method": "r²SCAN+U", "program": "dft", "energy_above_hull_meV_per_atom": 49, "magnetic_order": "antiferromagnetic"}, "notes_on_the_results": {"notes": ["In the calculated order, spins are opposed in all of the Fe–Fe pairs at 3.01 Å and in half at 3.19 Å. The real crystal's pattern can be another.", "It isn't an altermagnet, since a translation takes one spin's atoms to the other's, which makes the two spins' bands the same at every k-point. Of the orders that were searched, the best altermagnet lies 90 meV per Fe higher. That compares the best order of each sort on the structure and k-points of the search's rougher runs, and so leaves out what each gains by relaxing."]}}